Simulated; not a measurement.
{"formula": "Ti3WIr2", "space_group": "Cmmm", "property": "surface energy and work function", "of": {"face": "(0 1 0)", "termination": "TiIr, with TiW at 2.19 Å beneath it as cut"}, "method": {"name": "r²SCAN on a slab", "program": "dft", "known_error": "In our r²SCAN tests, work functions were 0.2 eV too low on average and up to 0.7 (37 faces of 16 crystals), and five elements' mean surface energies within 21% of measurement; compounds' are untested."}, "notes": ["The surface stress is rough: in our test on one face of a metal, it went from 0.8 to 1.9 N/m with the mesh and the thickness.", "The cut breaks 29.2 Ti–Ir (2.70 Å), 14.6 Ir–Ir (3.08 Å) and 14.6 Ti–Ti (3.15 Å) bonds per nm², for the two new faces together.", "The slab is bare and stoichiometric. A learned potential (PET-OMat) chose its cut and starting positions, from which r²SCAN relaxed it. A reconstruction may have been missed, and no other thickness was tried.", "The values leave out spin–orbit coupling."], "structure": {"cell": {"a": 4.403, "b": 13.183, "c": 3.109}, "sites": [["Ti", "2a", 0, 0, 0], ["Ti", "4i", 0, 0.3357, 0], ["W", "2c", 0.5, 0, 0.5], ["Ir", "4j", 0, 0.1683, 0.5]], "relaxed_in": "r²SCAN", "starting_structure": "a guess, made by putting other elements into another crystal's structure, and relaxing or resizing it with learned potentials", "slab": {"atoms": 12, "thickness_A": 13.2, "surface_cell": {"a": 3.11, "b": 4.4, "gamma": 90.0}}}, "values": {"surface_energy_J_per_m2": 2.38, "work_function_eV": 4.47, "tensile_surface_stress_averaged_over_directions_N_per_m": 2.4, "outer_atoms_move_out_from_slab_middle_A": {"Ti": 0.06, "Ir": -0.17}}, "ground_state": {"method": "r²SCAN", "program": "dft", "energy_above_hull_meV_per_atom": 0, "magnetic_order": "none"}, "run_times": {"this_property": ["The learned potential PET-OMat, first guess at the structure, which DFT may not use (6 atoms): 8 s on 4 vCPUs (AMD EPYC).", "The learned potential PET-OMat, screening and relaxations of candidate slabs, 3 runs (at most 112 atoms): from 29 s (1 face) to 4.2 min (13 faces) on 16 vCPUs (AMD EPYC), summing to 6.5 min.", "r²SCAN relaxation in a fixed cell, 7 runs (cell with vacuum): from 10 s (12 atoms, 108 k-points, 6 steps) to 3.1 min (30 atoms, 48 k-points, 6 steps) on 16 vCPUs, summing to 10 min.", "r²SCAN single point (12 atoms, 234 k-points, cell with vacuum): 59 s on 4 vCPUs (Intel Xeon).", "r²SCAN single point, 12 runs: from 9 s (6 atoms, 2,268 k-points) to 2.7 min (60 atoms, 54 k-points, cell with vacuum) on 16 vCPUs, summing to 13 min.", "Together these used 8.0 vCPU-hours.", "These runs were for 7 cuts of its faces together."]}}